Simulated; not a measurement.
{"formula": "Rb2Sc2PaSe6", "space_group": "C2/m", "property": "refractive index and optical absorption", "method": {"name": "r²SCAN+rVV10 by independent particles, moved to HSE06's gap, without excitons, local fields, phonons or spin–orbit coupling", "program": "dft", "known_error": "We have no test on magnets, and in our tests on 54 other crystals with direct gaps over 1.2 eV, it missed the refractive index measured below the gap by 3% on average."}, "notes": ["Spin–orbit coupling, which is left out, splits a partly filled f shell, and may change the gap and this spectrum markedly.", "The onsets share the error of HSE06's gap. We have no test on such magnets, and in our tests on four magnetic dioxides of actinides HSE06 missed the measured gap by 0.3 eV on average.", "Coordinates of k are in the reciprocal axes of the conventional cell.", "The remaining notes are on the crystal's structure and ground state.", "Few compounds of Pa have been made, so a missing competing phase is likelier than usual.", "A partly filled 5f shell has several states in r²SCAN, and a calculation can end in one that is up to 0.1 eV per atom above the lowest, with another gap and another ranking of the magnetic orders.", "r²SCAN puts the filled 5f levels of protactinium too high and the empty ones too low, so the real gap may be much wider than r²SCAN's.", "With spin–orbit coupling a gap in r²SCAN+rVV10 is usually too narrow, so it needn't be nearer the real one than the gap without.", "r²SCAN+rVV10 can choose the wrong magnetic order, or give one to a crystal that really has none."], "caution": "Some of these results are doubtful; see the notes after them.", "values": {"refractive_index_at_long_wavelengths": 2.26, "electronic_permittivity": 5.12, "refractive_index_at_589_nm": 2.36, "refractive_index_at_589_nm_by_polarisation": {"nearly perpendicular to the ab plane": 2.2, "at 4° from a": 2.44, "along b": 2.45}, "birefringence_at_long_wavelengths": 0.216, "birefringence_at_589_nm": 0.257, "abbe_number": null, "onset_of_direct_absorption_at_1_per_μm_eV": 1.88, "onset_above_band_gap_eV": 0.02, "onset_of_direct_absorption_at_10_per_μm_eV": 4.06, "direct_absorption_at_589_nm_per_μm": 6.0, "efficiency_of_an_ideal_solar_cell_0.5_μm_thick_by_direct_absorption_percent": 20.2}, "structure": {"cell": {"a": 6.933, "b": 12.086, "c": 8.367, "beta": 105.8}, "sites": [["Rb", "4g", 0, 0.1642, 0], ["Sc", "4h", 0, 0.3331, 0.5], ["Pa", "2c", 0, 0, 0.5], ["Se", "4i", 0.2857, 0, 0.3103], ["Se", "8j", 0.2349, 0.1727, 0.6892]], "relaxed_in": "r²SCAN+rVV10", "starting_structure": "a calculated one from the Alexandria database"}, "ground_state": {"method": "r²SCAN+rVV10", "program": "dft", "energy_above_hull_meV_per_atom": 0, "magnetic_order": "ferromagnetic", "kind_of_order_is_decided_in_this_method": false}, "notes_on_the_results": {"notes": ["Every transition is moved up by 1.38 eV, which makes the least direct gap 1.86 eV, as in HSE06. That is also its band gap, to within 0.02 eV.", "The transition across r²SCAN+rVV10's least direct gap, at the zone-boundary point k = (0.5, 0.5, −0.5), is weak: its Kane energy 2|p|²/m is 0.02 eV, as a mean over polarisations. The first transition at that point whose mean Kane energy is 1 eV or more lies 2.22 eV higher.", "Some polarisation reaches 1 per μm at 1.87 eV, but from 2.99 to 3.82 eV none does, and only at 3.91 eV do they all. The first polarisation lies along b and the last perpendicular to the ab plane, 90° apart. In between, the strongest absorption falls back to 0.10 per μm, at 3.60 eV.", "Up to 9 eV, the mean ε₂, smoothed by 0.1 eV, has peaks of 1.1 at 2.1 eV, 8.9 at 4.4 eV and 6.7 at 6.5 eV.", "Light of 589 nm lies above the direct gap, so the index there is the real part of a complex one, which we haven't tested and which can change fast with the wavelength. The mean index doesn't rise from 656 nm to 486, where it is 2.54 and 2.35, so it has no Abbe number.", "Sunlight (AM1.5G) offers 18.2 mA/cm² above the band gap of 1.85 eV, of which a film 500 nm thick on a mirror, with no reflection at its front, absorbs 14.2. With only the radiative loss of a perfect absorber with that gap, a film's efficiency would be 20.2%. That is as uncertain as the absorption near the edge.", "The shift exceeds the gap that it corrects, so the strength of the absorption near the edge is uncertain. Where that absorption is strong, the index is uncertain too, even at long wavelengths. In a magnet one shift for all transitions is crude, and those within an ion's own shell, which colour many such crystals, are missing. With Pa, spin–orbit coupling could lower the edge by anything from almost nothing to about 1.2 eV, and no value from this spectrum is corrected for that. If p, d or f levels of Pa form a band edge, spin–orbit coupling mixes them, which can brighten a weak or forbidden transition, though not one that parity forbids, and can shrink the spread between polarisations. r²SCAN+rVV10 misplaces the f levels of Pa, so the transitions from or to them are unreliable.", "A weaker band lies below the main absorption, and the onset at 1 per μm may be either's.", "The remaining notes are on the crystal's structure and ground state.", "The ground state's moments on protactinium are the spins alone, without the orbital moments that spin–orbit coupling brings. The real moments on protactinium, and their order, may be quite different, or they may vanish.", "The magnetic order is undecided, since the lowest states are too close to rank with confidence."]}, "run_times": {"this_property": ["HSE06 single point with band energies, 2 runs (11 atoms, 3×3×3 k-mesh, bands at 5 k-points, spin-polarised): 4.2 to 4.6 min each on 16 vCPUs.", "PBEsol+U single point, 2 runs (11 atoms, 12 k-points, spin-polarised): 26 s to 4.3 min each on 4 vCPUs (Intel Xeon).", "PBEsol+U search for the lowest filling of the orbitals (11 atoms, 12 k-points, spin-polarised, light settings): 2.6 min on 4 vCPUs (Intel Xeon).", "r²SCAN+rVV10 single point with independent-particle optics, 2 runs (11 atoms, 108 k-points, spin-polarised): 53 s (1 k-point for the optics, 37 empty bands) and 8.9 min (82 empty bands, k·p interpolation between the k-points) on 16 vCPUs (AMD EPYC).", "Together these used 5.4 vCPU-hours."]}}